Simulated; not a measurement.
{"formula": "In2GaSn2", "space_group": "C2/m", "property": "plasma frequency and Fermi velocity", "method": {"name": "r²SCAN", "program": "The DFT code and BoltzTraP2 26.3.1", "known_error": "In our tests on 28 metals, its plasma frequencies missed the measured ones by 13% in the median and were mostly too high, most of all in the magnets Fe and FeSn, at 1.7 and 2.6 times the measured."}, "notes": ["BoltzTraP2 interpolated the bands from 3562 irreducible k-points. The sums over the Fermi surface are at 300 K, without spin–orbit coupling. The plasma frequency is Drude's, unscreened. All electrons are taken to have one mean free path λ, which isn't calculated. Correlations that make electrons heavier are left out.", "The remaining notes are on the crystal's structure and ground state.", "r²SCAN puts grey tin, the reference for Sn, about 0.1 eV per atom too far below white tin, the metal (against the real difference in Mehl et al., arXiv:2010.07168). So a metal's formation energy can be about 0.1 eV too high for each Sn atom, as our fit to measured intermetallics also finds, with a wide scatter. That changes its energy above the hull only where elemental Sn is a competing phase."], "structure": {"cell": {"a": 11.907, "b": 3.391, "c": 8.221, "beta": 130.7}, "sites": [["In", "4i", 0.4275, 0, 0.634], ["Ga", "2a", 0, 0, 0], ["Sn", "4i", 0.2324, 0, 0.8063]], "relaxed_in": "r²SCAN", "starting_structure": "a calculated one from the Alexandria database"}, "values": {"plasma_frequency_eV": 8.59, "rms_fermi_velocity_1e5_m_per_s": 12.3, "resistivity_times_mean_free_path_1e-16_ohm_m2": 8.6, "lowest_plasma_frequency_eV": 7.89, "highest_plasma_frequency_eV": 9.62, "resistivity_times_mean_free_path_along_best_axis_1e-16_ohm_m2": 7.08, "resistivity_times_mean_free_path_along_worst_axis_1e-16_ohm_m2": 9.81}, "ground_state": {"method": "r²SCAN", "program": "dft", "energy_above_hull_meV_per_atom": 131, "magnetic_order": "none"}, "notes_on_the_results": {"notes": ["The plasma frequency is 9.62 eV along b, 8.16 at 19° from the normal to the ab plane and 7.89 at 19° from a, with a root mean square of 8.59. On their own k-mesh, these sums have 0.47 states per eV and atom at the Fermi level.", "The resistivity times λ is 7.08 × 10⁻¹⁶ Ω m² along b, 9.45 at 12° from c and 9.81 at 12° from the normal to the bc plane, with a harmonic mean of 8.60."]}, "run_times": {"this_property": ["r²SCAN single point with band energies (5 atoms, 375 k-points, bands at 182 k-points): 17 s on 4 vCPUs (AMD EPYC).", "r²SCAN single point with band energies, 7 runs (5 atoms, 375 k-points): from 7 s (bands at 320 k-points) to 17 s (bands at 1,781 k-points) on 16 vCPUs (AMD EPYC), summing to 78 s.", "BoltzTraP2, band interpolation and Boltzmann transport, 3 runs (5 atoms, 7 bands): from 9 s (182 irreducible k-points) to 15 s (1,231 irreducible k-points) on 4 vCPUs (AMD EPYC), summing to 33 s.", "BoltzTraP2, band interpolation and Boltzmann transport (5 atoms, 7 bands, 3,562 irreducible k-points): 35 s on 32 vCPUs (Intel Xeon).", "Together these used 43 vCPU-minutes."]}}